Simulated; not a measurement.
{"series": "A film of polar (Pca2₁) Hf₀.₅Zr₀.₅O₂ (001), 8 cation planes thick, at the polar bulk's lattice, between Ta-ended TaN(111) electrodes", "what_changes": "the foreign atoms at the top face", "about": "These values are gathered from the members' own records, and the series may have further members that aren't given here. A pair of members is compared in the methods that have both. The methods disagree on it if two put it in opposite orders, each by more than any stated margin, and it's otherwise too close to tell if one is within that margin. Signs are counted likewise. A percentage is null where the mean size is within the margin. Agreement between methods doesn't show that they're right.", "quantities": [{"quantity": "the electron barrier at the top electrode, with the polarisation pointing towards it, with HSE06's band edges, in eV", "methods_and_checks": ["Each is a shorted, periodic stack at 0 K, relaxed in r²SCAN+rVV10 in VASP from one domain, with interfaces that the learned potential PET-MAD proposed. The other methods are single points on that structure. The electrodes are strained onto the film, by amounts and in cells that can differ between members. An alloy is one ordered arrangement. A stack with an electrode of pure Fe, Co or Ni has collinear spin, and any other has no spin, even if it's magnetic. A barrier is the distance from the Fermi level to the film's band edge, extrapolated to its outermost cations along the straight line of the electrostatic potential at its middle's atoms, whose slope is the field. In a polar (001) fluorite that line is fitted with a tail from each face, which falls to 31% a plane, so its field is the one that the middle would have without the faces' distortions. The values with HSE06's edges are r²SCAN+rVV10's, moved by HSE06's shift of the edge in the film's bulk, so for one bulk their changes are r²SCAN+rVV10's own. These ideal interfaces miss our marks against measured ones, which are rough, oxidised and full of defects. Our 52 barriers with HSE06's edges are a mean of 0.6 eV (28%) off, counting three that we couldn't calculate as wholly wrong, and their changes between electrodes 0.47 eV (94%), with 71% of signs right. In GaN the Fermi level always came out too near the valence band, by up to 1.2 eV. In our own tests, HSE06 in the whole stack differed from its edges alone by a mean of 0.15 eV, and by up to 0.7 (25%). An electrode twice as thick moved two stacks' barriers by up to 0.07 eV (3%), and Quantum ESPRESSO matched VASP's PBEsol barriers to a mean of 0.01 eV (under 1%). Faces of nearly the same energy can have very different barriers, and the search can miss a lower one. Between HfO₂, Hf₀.₅Zr₀.₅O₂ and ZrO₂ on one electrode, beyond the usual shift between those films, 30% of the barriers differed by over 0.25 eV (14% of their mean), and the worst by 2.5 eV, which can reverse the change on switching. So such a difference may come from the face that was found, and not from the film or electrode."], "members": [{"member": "1/2 F added for each outermost cation", "note": "The film is reconstructed at both faces, which can move a barrier by several tenths of an eV. It has doubts on a distorted electrode.", "HSE06's edges on r²SCAN+rVV10's line-up": 1.21}, {"member": "1/2 H added for each outermost cation", "note": "It has doubts on a distorted electrode.", "HSE06's edges on r²SCAN+rVV10's line-up": 1.37}, {"member": "1/2 N added for each outermost cation", "note": "The film is reconstructed at the face that the polarisation points towards, which can move a barrier by several tenths of an eV. It has doubts on a distorted electrode.", "HSE06's edges on r²SCAN+rVV10's line-up": 1.41}, {"member": "1/2 O added and 1/2 H added for each outermost cation", "note": "It has doubts on a distorted electrode, the k-mesh, spin and a band edge that may pin a lower method.", "HSE06's edges on r²SCAN+rVV10's line-up": 1.74}, {"member": "1/2 O removed and 1/2 F added for each outermost cation", "note": "It has doubts on a distorted electrode.", "HSE06's edges on r²SCAN+rVV10's line-up": 2.0}, {"member": "1/2 O removed and 1/2 N added for each outermost cation", "note": "The film is reconstructed at the face that the polarisation points towards, which can move a barrier by several tenths of an eV. It has doubts on a distorted electrode, carriers that may spill into the film in r²SCAN+rVV10 and a barrier that electrons in the film probably pin.", "HSE06's edges on r²SCAN+rVV10's line-up": 0.6}, {"member": "no change", "note": "It has doubts on a distorted electrode.", "HSE06's edges on r²SCAN+rVV10's line-up": 2.27}]}, {"quantity": "the electron barrier at the top electrode, with the polarisation pointing towards it, in eV", "methods_and_checks": ["Each is a shorted, periodic stack at 0 K, relaxed in r²SCAN+rVV10 in VASP from one domain, with interfaces that the learned potential PET-MAD proposed. The other methods are single points on that structure. The electrodes are strained onto the film, by amounts and in cells that can differ between members. An alloy is one ordered arrangement. A stack with an electrode of pure Fe, Co or Ni has collinear spin, and any other has no spin, even if it's magnetic. A barrier is the distance from the Fermi level to the film's band edge, extrapolated to its outermost cations along the straight line of the electrostatic potential at its middle's atoms, whose slope is the field. In a polar (001) fluorite that line is fitted with a tail from each face, which falls to 31% a plane, so its field is the one that the middle would have without the faces' distortions. These ideal interfaces miss our marks against measured ones, which are rough, oxidised and full of defects. Our 52 barriers with HSE06's edges are a mean of 0.6 eV (28%) off, counting three that we couldn't calculate as wholly wrong, and their changes between electrodes 0.47 eV (94%), with 71% of signs right. In GaN the Fermi level always came out too near the valence band, by up to 1.2 eV. In our own tests, HSE06 in the whole stack differed from its edges alone by a mean of 0.15 eV, and by up to 0.7 (25%). An electrode twice as thick moved two stacks' barriers by up to 0.07 eV (3%), and Quantum ESPRESSO matched VASP's PBEsol barriers to a mean of 0.01 eV (under 1%). Faces of nearly the same energy can have very different barriers, and the search can miss a lower one. Between HfO₂, Hf₀.₅Zr₀.₅O₂ and ZrO₂ on one electrode, beyond the usual shift between those films, 30% of the barriers differed by over 0.25 eV (14% of their mean), and the worst by 2.5 eV, which can reverse the change on switching. So such a difference may come from the face that was found, and not from the film or electrode."], "members": [{"member": "1/2 F added for each outermost cation", "note": "The film is reconstructed at both faces, which can move a barrier by several tenths of an eV. It has doubts on a distorted electrode.", "r²SCAN+rVV10": 0.79, "PBEsol": 0.71, "LDA": 0.69, "RPBE": 0.73, "TASK": 0.92}, {"member": "1/2 H added for each outermost cation", "note": "It has doubts on a distorted electrode.", "r²SCAN+rVV10": 0.95, "PBEsol": 0.87, "LDA": 0.83, "RPBE": 0.87, "TASK": 1.07}, {"member": "1/2 N added for each outermost cation", "note": "The film is reconstructed at the face that the polarisation points towards, which can move a barrier by several tenths of an eV. It has doubts on a distorted electrode.", "r²SCAN+rVV10": 0.99, "PBEsol": 0.76, "LDA": 0.72, "RPBE": 0.82, "TASK": 1.32}, {"member": "1/2 O added and 1/2 H added for each outermost cation", "note": "It has doubts on a distorted electrode, the k-mesh, spin and a band edge that may pin a lower method.", "r²SCAN+rVV10": 1.32, "PBEsol": 1.11, "LDA": 1.07, "RPBE": 1.18, "TASK": 1.62}, {"member": "1/2 O removed and 1/2 F added for each outermost cation", "note": "It has doubts on a distorted electrode.", "r²SCAN+rVV10": 1.58, "PBEsol": 1.32, "LDA": 1.28, "RPBE": 1.4, "TASK": 1.92}, {"member": "1/2 O removed and 1/2 N added for each outermost cation", "note": "The film is reconstructed at the face that the polarisation points towards, which can move a barrier by several tenths of an eV. It has doubts on a distorted electrode, carriers that may spill into the film in r²SCAN+rVV10 and a barrier that electrons in the film probably pin.", "r²SCAN+rVV10": 0.18, "PBEsol": 0.19, "LDA": 0.19, "RPBE": 0.16, "TASK": 0.16}, {"member": "no change", "note": "It has doubts on a distorted electrode.", "r²SCAN+rVV10": 1.85, "PBEsol": 1.59, "LDA": 1.55, "RPBE": 1.67, "TASK": 2.2}], "agreement": {"margin": 0.05, "all methods": {"on_each_member's_sign": {"agree": 7, "disagree": 0}, "on_each_pair's_order": {"agree": 19, "disagree": 1, "too_close_to_tell": 1}}, "PBEsol against r²SCAN+rVV10": {"on_each_member's_sign": {"agree": 7, "disagree": 0}, "on_each_pair's_order": {"agree": 19, "disagree": 0, "too_close_to_tell": 2}, "mean_difference": -0.159, "mean_absolute_difference_as_percent_of_the_mean_size": 14.8, "mean_absolute_difference_in_changes_between_members_as_percent_of_their_mean_size": 19.0}, "LDA against r²SCAN+rVV10": {"on_each_member's_sign": {"agree": 7, "disagree": 0}, "on_each_pair's_order": {"agree": 19, "disagree": 0, "too_close_to_tell": 2}, "mean_difference": -0.19, "mean_absolute_difference_as_percent_of_the_mean_size": 17.6, "mean_absolute_difference_in_changes_between_members_as_percent_of_their_mean_size": 21.3}, "RPBE against r²SCAN+rVV10": {"on_each_member's_sign": {"agree": 7, "disagree": 0}, "on_each_pair's_order": {"agree": 20, "disagree": 0, "too_close_to_tell": 1}, "mean_difference": -0.119, "mean_absolute_difference_as_percent_of_the_mean_size": 10.8, "mean_absolute_difference_in_changes_between_members_as_percent_of_their_mean_size": 11.6}, "TASK against r²SCAN+rVV10": {"on_each_member's_sign": {"agree": 7, "disagree": 0}, "on_each_pair's_order": {"agree": 20, "disagree": 0, "too_close_to_tell": 1}, "mean_difference": 0.221, "mean_absolute_difference_as_percent_of_the_mean_size": 20.8, "mean_absolute_difference_in_changes_between_members_as_percent_of_their_mean_size": 25.1}}}, {"quantity": "the electron barrier at the top electrode, with the polarisation pointing away from it, with HSE06's band edges, in eV", "methods_and_checks": ["Each is a shorted, periodic stack at 0 K, relaxed in r²SCAN+rVV10 in VASP from one domain, with interfaces that the learned potential PET-MAD proposed. The other methods are single points on that structure. The electrodes are strained onto the film, by amounts and in cells that can differ between members. An alloy is one ordered arrangement. A stack with an electrode of pure Fe, Co or Ni has collinear spin, and any other has no spin, even if it's magnetic. A barrier is the distance from the Fermi level to the film's band edge, extrapolated to its outermost cations along the straight line of the electrostatic potential at its middle's atoms, whose slope is the field. In a polar (001) fluorite that line is fitted with a tail from each face, which falls to 31% a plane, so its field is the one that the middle would have without the faces' distortions. The values with HSE06's edges are r²SCAN+rVV10's, moved by HSE06's shift of the edge in the film's bulk, so for one bulk their changes are r²SCAN+rVV10's own. These ideal interfaces miss our marks against measured ones, which are rough, oxidised and full of defects. Our 52 barriers with HSE06's edges are a mean of 0.6 eV (28%) off, counting three that we couldn't calculate as wholly wrong, and their changes between electrodes 0.47 eV (94%), with 71% of signs right. In GaN the Fermi level always came out too near the valence band, by up to 1.2 eV. In our own tests, HSE06 in the whole stack differed from its edges alone by a mean of 0.15 eV, and by up to 0.7 (25%). An electrode twice as thick moved two stacks' barriers by up to 0.07 eV (3%), and Quantum ESPRESSO matched VASP's PBEsol barriers to a mean of 0.01 eV (under 1%). Faces of nearly the same energy can have very different barriers, and the search can miss a lower one. Between HfO₂, Hf₀.₅Zr₀.₅O₂ and ZrO₂ on one electrode, beyond the usual shift between those films, 30% of the barriers differed by over 0.25 eV (14% of their mean), and the worst by 2.5 eV, which can reverse the change on switching. So such a difference may come from the face that was found, and not from the film or electrode."], "members": [{"member": "1/2 F added for each outermost cation", "note": "The film is reconstructed at both faces, which can move a barrier by several tenths of an eV. It has doubts on a distorted electrode.", "HSE06's edges on r²SCAN+rVV10's line-up": 1.78}, {"member": "1/2 H added for each outermost cation", "note": "It has doubts on a distorted electrode.", "HSE06's edges on r²SCAN+rVV10's line-up": 1.33}, {"member": "1/2 N added for each outermost cation", "note": "The film is reconstructed at the face that the polarisation points towards, which can move a barrier by several tenths of an eV. It has doubts on a distorted electrode.", "HSE06's edges on r²SCAN+rVV10's line-up": 1.47}, {"member": "1/2 O added and 1/2 H added for each outermost cation", "note": "It has doubts on a distorted electrode, the k-mesh, spin and a band edge that may pin a lower method.", "HSE06's edges on r²SCAN+rVV10's line-up": 0.71}, {"member": "1/2 O removed and 1/2 F added for each outermost cation", "note": "It has doubts on a distorted electrode.", "HSE06's edges on r²SCAN+rVV10's line-up": 1.63}, {"member": "1/2 O removed and 1/2 N added for each outermost cation", "note": "The film is reconstructed at the face that the polarisation points towards, which can move a barrier by several tenths of an eV. It has doubts on a distorted electrode, carriers that may spill into the film in r²SCAN+rVV10 and a barrier that electrons in the film probably pin.", "HSE06's edges on r²SCAN+rVV10's line-up": 1.78}, {"member": "no change", "note": "It has doubts on a distorted electrode.", "HSE06's edges on r²SCAN+rVV10's line-up": 1.44}]}, {"quantity": "the electron barrier at the top electrode, with the polarisation pointing away from it, in eV", "methods_and_checks": ["Each is a shorted, periodic stack at 0 K, relaxed in r²SCAN+rVV10 in VASP from one domain, with interfaces that the learned potential PET-MAD proposed. The other methods are single points on that structure. The electrodes are strained onto the film, by amounts and in cells that can differ between members. An alloy is one ordered arrangement. A stack with an electrode of pure Fe, Co or Ni has collinear spin, and any other has no spin, even if it's magnetic. A barrier is the distance from the Fermi level to the film's band edge, extrapolated to its outermost cations along the straight line of the electrostatic potential at its middle's atoms, whose slope is the field. In a polar (001) fluorite that line is fitted with a tail from each face, which falls to 31% a plane, so its field is the one that the middle would have without the faces' distortions. These ideal interfaces miss our marks against measured ones, which are rough, oxidised and full of defects. Our 52 barriers with HSE06's edges are a mean of 0.6 eV (28%) off, counting three that we couldn't calculate as wholly wrong, and their changes between electrodes 0.47 eV (94%), with 71% of signs right. In GaN the Fermi level always came out too near the valence band, by up to 1.2 eV. In our own tests, HSE06 in the whole stack differed from its edges alone by a mean of 0.15 eV, and by up to 0.7 (25%). An electrode twice as thick moved two stacks' barriers by up to 0.07 eV (3%), and Quantum ESPRESSO matched VASP's PBEsol barriers to a mean of 0.01 eV (under 1%). Faces of nearly the same energy can have very different barriers, and the search can miss a lower one. Between HfO₂, Hf₀.₅Zr₀.₅O₂ and ZrO₂ on one electrode, beyond the usual shift between those films, 30% of the barriers differed by over 0.25 eV (14% of their mean), and the worst by 2.5 eV, which can reverse the change on switching. So such a difference may come from the face that was found, and not from the film or electrode."], "members": [{"member": "1/2 F added for each outermost cation", "note": "The film is reconstructed at both faces, which can move a barrier by several tenths of an eV. It has doubts on a distorted electrode.", "r²SCAN+rVV10": 1.36, "PBEsol": 1.12, "LDA": 1.09, "RPBE": 1.18, "TASK": 1.65}, {"member": "1/2 H added for each outermost cation", "note": "It has doubts on a distorted electrode.", "r²SCAN+rVV10": 0.91, "PBEsol": 0.75, "LDA": 0.71, "RPBE": 0.78, "TASK": 1.13}, {"member": "1/2 N added for each outermost cation", "note": "The film is reconstructed at the face that the polarisation points towards, which can move a barrier by several tenths of an eV. It has doubts on a distorted electrode.", "r²SCAN+rVV10": 1.05, "PBEsol": 0.86, "LDA": 0.83, "RPBE": 0.91, "TASK": 1.34}, {"member": "1/2 O added and 1/2 H added for each outermost cation", "note": "It has doubts on a distorted electrode, the k-mesh, spin and a band edge that may pin a lower method.", "r²SCAN+rVV10": 0.28, "PBEsol": 0.2, "LDA": 0.18, "RPBE": 0.21, "TASK": 0.45}, {"member": "1/2 O removed and 1/2 F added for each outermost cation", "note": "It has doubts on a distorted electrode.", "r²SCAN+rVV10": 1.21, "PBEsol": 0.99, "LDA": 0.96, "RPBE": 1.04, "TASK": 1.46}, {"member": "1/2 O removed and 1/2 N added for each outermost cation", "note": "The film is reconstructed at the face that the polarisation points towards, which can move a barrier by several tenths of an eV. It has doubts on a distorted electrode, carriers that may spill into the film in r²SCAN+rVV10 and a barrier that electrons in the film probably pin.", "r²SCAN+rVV10": 1.36, "PBEsol": 1.16, "LDA": 1.12, "RPBE": 1.21, "TASK": 1.63}, {"member": "no change", "note": "It has doubts on a distorted electrode.", "r²SCAN+rVV10": 1.02, "PBEsol": 0.83, "LDA": 0.79, "RPBE": 0.88, "TASK": 1.27}], "agreement": {"margin": 0.05, "all methods": {"on_each_member's_sign": {"agree": 7, "disagree": 0}, "on_each_pair's_order": {"agree": 19, "disagree": 0, "too_close_to_tell": 2}}, "PBEsol against r²SCAN+rVV10": {"on_each_member's_sign": {"agree": 7, "disagree": 0}, "on_each_pair's_order": {"agree": 19, "disagree": 0, "too_close_to_tell": 2}, "mean_difference": -0.183, "mean_absolute_difference_as_percent_of_the_mean_size": 17.8, "mean_absolute_difference_in_changes_between_members_as_percent_of_their_mean_size": 14.1}, "LDA against r²SCAN+rVV10": {"on_each_member's_sign": {"agree": 7, "disagree": 0}, "on_each_pair's_order": {"agree": 19, "disagree": 0, "too_close_to_tell": 2}, "mean_difference": -0.216, "mean_absolute_difference_as_percent_of_the_mean_size": 21.0, "mean_absolute_difference_in_changes_between_members_as_percent_of_their_mean_size": 14.5}, "RPBE against r²SCAN+rVV10": {"on_each_member's_sign": {"agree": 7, "disagree": 0}, "on_each_pair's_order": {"agree": 19, "disagree": 0, "too_close_to_tell": 2}, "mean_difference": -0.14, "mean_absolute_difference_as_percent_of_the_mean_size": 13.6, "mean_absolute_difference_in_changes_between_members_as_percent_of_their_mean_size": 9.7}, "TASK against r²SCAN+rVV10": {"on_each_member's_sign": {"agree": 7, "disagree": 0}, "on_each_pair's_order": {"agree": 19, "disagree": 0, "too_close_to_tell": 2}, "mean_difference": 0.249, "mean_absolute_difference_as_percent_of_the_mean_size": 24.2, "mean_absolute_difference_in_changes_between_members_as_percent_of_their_mean_size": 12.0}}}, {"quantity": "the upward polarisation in the film's middle, as a share of the bulk's at the same strain, after relaxing from the upward state", "methods_and_checks": ["Each is a shorted, periodic stack at 0 K, relaxed in r²SCAN+rVV10 in VASP from one domain, with interfaces that the learned potential PET-MAD proposed. The other methods are single points on that structure. The electrodes are strained onto the film, by amounts and in cells that can differ between members. An alloy is one ordered arrangement. A stack with an electrode of pure Fe, Co or Ni has collinear spin, and any other has no spin, even if it's magnetic. The barriers' changes on switching also miss our mark. Eight are a mean of 0.7 eV (130%) from measured ones, which is worse than guessing no change. SrRuO₃'s screening length on BaTiO₃ is 2.1 and 3.4 times two measured ones. An electrode twice as thick moved two stacks' changes by 0.05 eV (14 and 10%). Faces of nearly the same energy can have very different barriers, and the search can miss a lower one. Between HfO₂, Hf₀.₅Zr₀.₅O₂ and ZrO₂ on one electrode, beyond the usual shift between those films, 30% of the barriers differed by over 0.25 eV (14% of their mean), and the worst by 2.5 eV, which can reverse the change on switching. So such a difference may come from the face that was found, and not from the film or electrode."], "members": [{"member": "1/2 F added for each outermost cation", "note": "The film is reconstructed at both faces, which can move a barrier by several tenths of an eV. It has doubts on a distorted electrode.", "r²SCAN+rVV10": 0.95}, {"member": "1/2 H added for each outermost cation", "note": "It has doubts on a distorted electrode.", "r²SCAN+rVV10": 0.97}, {"member": "1/2 N added for each outermost cation", "note": "The film is reconstructed at the face that the polarisation points towards, which can move a barrier by several tenths of an eV. It has doubts on a distorted electrode.", "r²SCAN+rVV10": 1.0}, {"member": "1/2 O added and 1/2 H added for each outermost cation", "note": "It has doubts on a distorted electrode, the k-mesh, spin and a band edge that may pin a lower method.", "r²SCAN+rVV10": 1.04}, {"member": "1/2 O removed and 1/2 F added for each outermost cation", "note": "It has doubts on a distorted electrode.", "r²SCAN+rVV10": 1.12}, {"member": "1/2 O removed and 1/2 N added for each outermost cation", "note": "The film is reconstructed at the face that the polarisation points towards, which can move a barrier by several tenths of an eV. It has doubts on a distorted electrode, carriers that may spill into the film in r²SCAN+rVV10 and a barrier that electrons in the film probably pin.", "r²SCAN+rVV10": 0.84}, {"member": "no change", "note": "It has doubts on a distorted electrode.", "r²SCAN+rVV10": 1.12}]}, {"quantity": "the downward polarisation in the film's middle, as a share of the bulk's at the same strain, after relaxing from the downward state", "methods_and_checks": ["Each is a shorted, periodic stack at 0 K, relaxed in r²SCAN+rVV10 in VASP from one domain, with interfaces that the learned potential PET-MAD proposed. The other methods are single points on that structure. The electrodes are strained onto the film, by amounts and in cells that can differ between members. An alloy is one ordered arrangement. A stack with an electrode of pure Fe, Co or Ni has collinear spin, and any other has no spin, even if it's magnetic. The barriers' changes on switching also miss our mark. Eight are a mean of 0.7 eV (130%) from measured ones, which is worse than guessing no change. SrRuO₃'s screening length on BaTiO₃ is 2.1 and 3.4 times two measured ones. An electrode twice as thick moved two stacks' changes by 0.05 eV (14 and 10%). Faces of nearly the same energy can have very different barriers, and the search can miss a lower one. Between HfO₂, Hf₀.₅Zr₀.₅O₂ and ZrO₂ on one electrode, beyond the usual shift between those films, 30% of the barriers differed by over 0.25 eV (14% of their mean), and the worst by 2.5 eV, which can reverse the change on switching. So such a difference may come from the face that was found, and not from the film or electrode."], "members": [{"member": "1/2 F added for each outermost cation", "note": "The film is reconstructed at both faces, which can move a barrier by several tenths of an eV. It has doubts on a distorted electrode.", "r²SCAN+rVV10": 1.07}, {"member": "1/2 H added for each outermost cation", "note": "It has doubts on a distorted electrode.", "r²SCAN+rVV10": 1.14}, {"member": "1/2 N added for each outermost cation", "note": "The film is reconstructed at the face that the polarisation points towards, which can move a barrier by several tenths of an eV. It has doubts on a distorted electrode.", "r²SCAN+rVV10": 1.12}, {"member": "1/2 O added and 1/2 H added for each outermost cation", "note": "It has doubts on a distorted electrode, the k-mesh, spin and a band edge that may pin a lower method.", "r²SCAN+rVV10": 1.24}, {"member": "1/2 O removed and 1/2 F added for each outermost cation", "note": "It has doubts on a distorted electrode.", "r²SCAN+rVV10": 1.08}, {"member": "1/2 O removed and 1/2 N added for each outermost cation", "note": "The film is reconstructed at the face that the polarisation points towards, which can move a barrier by several tenths of an eV. It has doubts on a distorted electrode, carriers that may spill into the film in r²SCAN+rVV10 and a barrier that electrons in the film probably pin.", "r²SCAN+rVV10": 1.08}]}, {"quantity": "the top electrode's electron barrier with the polarisation pointing away from it, less that with it pointing towards it, in eV", "methods_and_checks": ["Each is a shorted, periodic stack at 0 K, relaxed in r²SCAN+rVV10 in VASP from one domain, with interfaces that the learned potential PET-MAD proposed. The other methods are single points on that structure. The electrodes are strained onto the film, by amounts and in cells that can differ between members. An alloy is one ordered arrangement. A stack with an electrode of pure Fe, Co or Ni has collinear spin, and any other has no spin, even if it's magnetic. A barrier is the distance from the Fermi level to the film's band edge, extrapolated to its outermost cations along the straight line of the electrostatic potential at its middle's atoms, whose slope is the field. In a polar (001) fluorite that line is fitted with a tail from each face, which falls to 31% a plane, so its field is the one that the middle would have without the faces' distortions. A cubic electrode on a perovskite starts from one registry in both polarities, and otherwise each polarity has its own lowest interfaces. A change in their bonding can outweigh the imperfect screening, and reverse the sign. The barriers' changes on switching also miss our mark. Eight are a mean of 0.7 eV (130%) from measured ones, which is worse than guessing no change. SrRuO₃'s screening length on BaTiO₃ is 2.1 and 3.4 times two measured ones. An electrode twice as thick moved two stacks' changes by 0.05 eV (14 and 10%). Faces of nearly the same energy can have very different barriers, and the search can miss a lower one. Between HfO₂, Hf₀.₅Zr₀.₅O₂ and ZrO₂ on one electrode, beyond the usual shift between those films, 30% of the barriers differed by over 0.25 eV (14% of their mean), and the worst by 2.5 eV, which can reverse the change on switching. So such a difference may come from the face that was found, and not from the film or electrode."], "members": [{"member": "1/2 F added for each outermost cation", "note": "The film is reconstructed at both faces, which can move a barrier by several tenths of an eV. It has doubts on a distorted electrode.", "r²SCAN+rVV10": 0.57, "PBEsol": 0.41, "LDA": 0.41, "RPBE": 0.45, "TASK": 0.72}, {"member": "1/2 H added for each outermost cation", "note": "It has doubts on a distorted electrode.", "r²SCAN+rVV10": -0.04, "PBEsol": -0.12, "LDA": -0.12, "RPBE": -0.09, "TASK": 0.06}, {"member": "1/2 N added for each outermost cation", "note": "The film is reconstructed at the face that the polarisation points towards, which can move a barrier by several tenths of an eV. It has doubts on a distorted electrode.", "r²SCAN+rVV10": 0.06, "PBEsol": 0.1, "LDA": 0.11, "RPBE": 0.08, "TASK": 0.01}, {"member": "1/2 O added and 1/2 H added for each outermost cation", "note": "It has doubts on a distorted electrode, the k-mesh, spin and a band edge that may pin a lower method.", "r²SCAN+rVV10": -1.04, "PBEsol": -0.91, "LDA": -0.89, "RPBE": -0.96, "TASK": -1.18}, {"member": "1/2 O removed and 1/2 F added for each outermost cation", "note": "It has doubts on a distorted electrode.", "r²SCAN+rVV10": -0.37, "PBEsol": -0.33, "LDA": -0.32, "RPBE": -0.36, "TASK": -0.46}, {"member": "1/2 O removed and 1/2 N added for each outermost cation", "note": "The film is reconstructed at the face that the polarisation points towards, which can move a barrier by several tenths of an eV. It has doubts on a distorted electrode, carriers that may spill into the film in r²SCAN+rVV10 and a barrier that electrons in the film probably pin.", "r²SCAN+rVV10": 1.18, "PBEsol": 0.97, "LDA": 0.94, "RPBE": 1.05, "TASK": 1.47}, {"member": "no change", "note": "It has doubts on a distorted electrode.", "r²SCAN+rVV10": -0.83, "PBEsol": -0.76, "LDA": -0.76, "RPBE": -0.79, "TASK": -0.93}], "agreement": {"margin": 0.05, "all methods": {"on_each_member's_sign": {"agree": 5, "disagree": 1, "too_close_to_tell": 1}, "on_each_pair's_order": {"agree": 20, "disagree": 0, "too_close_to_tell": 1}}, "PBEsol against r²SCAN+rVV10": {"on_each_member's_sign": {"agree": 6, "disagree": 0, "too_close_to_tell": 1}, "on_each_pair's_order": {"agree": 21, "disagree": 0}, "mean_difference": -0.0243, "mean_absolute_difference_as_percent_of_the_mean_size": 17.8, "mean_absolute_difference_in_changes_between_members_as_percent_of_their_mean_size": 16.2}, "LDA against r²SCAN+rVV10": {"on_each_member's_sign": {"agree": 6, "disagree": 0, "too_close_to_tell": 1}, "on_each_pair's_order": {"agree": 21, "disagree": 0}, "mean_difference": -0.0229, "mean_absolute_difference_as_percent_of_the_mean_size": 19.6, "mean_absolute_difference_in_changes_between_members_as_percent_of_their_mean_size": 17.8}, "RPBE against r²SCAN+rVV10": {"on_each_member's_sign": {"agree": 6, "disagree": 0, "too_close_to_tell": 1}, "on_each_pair's_order": {"agree": 21, "disagree": 0}, "mean_difference": -0.0214, "mean_absolute_difference_as_percent_of_the_mean_size": 11.0, "mean_absolute_difference_in_changes_between_members_as_percent_of_their_mean_size": 10.3}, "TASK against r²SCAN+rVV10": {"on_each_member's_sign": {"agree": 5, "disagree": 0, "too_close_to_tell": 2}, "on_each_pair's_order": {"agree": 20, "disagree": 0, "too_close_to_tell": 1}, "mean_difference": 0.0229, "mean_absolute_difference_as_percent_of_the_mean_size": 22.5, "mean_absolute_difference_in_changes_between_members_as_percent_of_their_mean_size": 20.0}}}, {"quantity": "the top electrode's effective screening length, in Å", "methods_and_checks": ["Each is a shorted, periodic stack at 0 K, relaxed in r²SCAN+rVV10 in VASP from one domain, with interfaces that the learned potential PET-MAD proposed. The other methods are single points on that structure. The electrodes are strained onto the film, by amounts and in cells that can differ between members. An alloy is one ordered arrangement. A stack with an electrode of pure Fe, Co or Ni has collinear spin, and any other has no spin, even if it's magnetic. A barrier is the distance from the Fermi level to the film's band edge, extrapolated to its outermost cations along the straight line of the electrostatic potential at its middle's atoms, whose slope is the field. In a polar (001) fluorite that line is fitted with a tail from each face, which falls to 31% a plane, so its field is the one that the middle would have without the faces' distortions. The effective screening length is ε₀ times the barrier's change on switching, over the displacement field's. A cubic electrode on a perovskite starts from one registry in both polarities, and otherwise each polarity has its own lowest interfaces. A change in their bonding can outweigh the imperfect screening, and reverse the sign. The barriers' changes on switching also miss our mark. Eight are a mean of 0.7 eV (130%) from measured ones, which is worse than guessing no change. SrRuO₃'s screening length on BaTiO₃ is 2.1 and 3.4 times two measured ones. An electrode twice as thick moved two stacks' changes by 0.05 eV (14 and 10%). Faces of nearly the same energy can have very different barriers, and the search can miss a lower one. Between HfO₂, Hf₀.₅Zr₀.₅O₂ and ZrO₂ on one electrode, beyond the usual shift between those films, 30% of the barriers differed by over 0.25 eV (14% of their mean), and the worst by 2.5 eV, which can reverse the change on switching. So such a difference may come from the face that was found, and not from the film or electrode."], "members": [{"member": "1/2 F added for each outermost cation", "note": "The film is reconstructed at both faces, which can move a barrier by several tenths of an eV. It has doubts on a distorted electrode.", "r²SCAN+rVV10": 0.045}, {"member": "1/2 H added for each outermost cation", "note": "It has doubts on a distorted electrode.", "r²SCAN+rVV10": -0.003}, {"member": "1/2 N added for each outermost cation", "note": "The film is reconstructed at the face that the polarisation points towards, which can move a barrier by several tenths of an eV. It has doubts on a distorted electrode.", "r²SCAN+rVV10": 0.005}, {"member": "1/2 O added and 1/2 H added for each outermost cation", "note": "It has doubts on a distorted electrode, the k-mesh, spin and a band edge that may pin a lower method.", "r²SCAN+rVV10": -0.071}, {"member": "1/2 O removed and 1/2 F added for each outermost cation", "note": "It has doubts on a distorted electrode.", "r²SCAN+rVV10": -0.026}, {"member": "1/2 O removed and 1/2 N added for each outermost cation", "note": "The film is reconstructed at the face that the polarisation points towards, which can move a barrier by several tenths of an eV. It has doubts on a distorted electrode, carriers that may spill into the film in r²SCAN+rVV10 and a barrier that electrons in the film probably pin.", "r²SCAN+rVV10": 0.1}, {"member": "no change", "note": "It has doubts on a distorted electrode.", "r²SCAN+rVV10": -0.058}]}, {"quantity": "the built-in voltage, as the top's electron barrier less the bottom's at no displacement field, in V", "methods_and_checks": ["Each is a shorted, periodic stack at 0 K, relaxed in r²SCAN+rVV10 in VASP from one domain, with interfaces that the learned potential PET-MAD proposed. The other methods are single points on that structure. The electrodes are strained onto the film, by amounts and in cells that can differ between members. An alloy is one ordered arrangement. A stack with an electrode of pure Fe, Co or Ni has collinear spin, and any other has no spin, even if it's magnetic. A barrier is the distance from the Fermi level to the film's band edge, extrapolated to its outermost cations along the straight line of the electrostatic potential at its middle's atoms, whose slope is the field. In a polar (001) fluorite that line is fitted with a tail from each face, which falls to 31% a plane, so its field is the one that the middle would have without the faces' distortions. The four built-in voltages that we checked against measurements were a mean of 1.3 V (about 190%) off, and two had the wrong sign. Faces of nearly the same energy can have very different barriers, and the search can miss a lower one. Between HfO₂, Hf₀.₅Zr₀.₅O₂ and ZrO₂ on one electrode, beyond the usual shift between those films, 30% of the barriers differed by over 0.25 eV (14% of their mean), and the worst by 2.5 eV, which can reverse the change on switching. So such a difference may come from the face that was found, and not from the film or electrode."], "members": [{"member": "1/2 F added for each outermost cation", "note": "The film is reconstructed at both faces, which can move a barrier by several tenths of an eV. It has doubts on a distorted electrode.", "r²SCAN+rVV10": -0.32, "PBEsol": -0.25, "LDA": -0.24, "RPBE": -0.28, "TASK": -0.42}, {"member": "1/2 H added for each outermost cation", "note": "It has doubts on a distorted electrode.", "r²SCAN+rVV10": -0.46, "PBEsol": -0.36, "LDA": -0.35, "RPBE": -0.4, "TASK": -0.6}, {"member": "1/2 N added for each outermost cation", "note": "The film is reconstructed at the face that the polarisation points towards, which can move a barrier by several tenths of an eV. It has doubts on a distorted electrode.", "r²SCAN+rVV10": -0.42, "PBEsol": -0.41, "LDA": -0.4, "RPBE": -0.41, "TASK": -0.4}, {"member": "1/2 O added and 1/2 H added for each outermost cation", "note": "It has doubts on a distorted electrode, the k-mesh, spin and a band edge that may pin a lower method.", "r²SCAN+rVV10": -0.49, "PBEsol": -0.42, "LDA": -0.42, "RPBE": -0.45, "TASK": -0.55}, {"member": "1/2 O removed and 1/2 F added for each outermost cation", "note": "It has doubts on a distorted electrode.", "r²SCAN+rVV10": 0.07, "PBEsol": 0.05, "LDA": 0.05, "RPBE": 0.06, "TASK": 0.08}, {"member": "1/2 O removed and 1/2 N added for each outermost cation", "note": "The film is reconstructed at the face that the polarisation points towards, which can move a barrier by several tenths of an eV. It has doubts on a distorted electrode, carriers that may spill into the film in r²SCAN+rVV10 and a barrier that electrons in the film probably pin.", "r²SCAN+rVV10": -0.65, "PBEsol": -0.51, "LDA": -0.49, "RPBE": -0.57, "TASK": -0.85}], "agreement": {"margin": 0.05, "all methods": {"on_each_member's_sign": {"agree": 5, "disagree": 0, "too_close_to_tell": 1}, "on_each_pair's_order": {"agree": 11, "disagree": 0, "too_close_to_tell": 4}}, "PBEsol against r²SCAN+rVV10": {"on_each_member's_sign": {"agree": 5, "disagree": 0, "too_close_to_tell": 1}, "on_each_pair's_order": {"agree": 12, "disagree": 0, "too_close_to_tell": 3}, "mean_difference": 0.0617, "mean_absolute_difference_as_percent_of_the_mean_size": 17.0, "mean_absolute_difference_in_changes_between_members_as_percent_of_their_mean_size": 25.8}, "LDA against r²SCAN+rVV10": {"on_each_member's_sign": {"agree": 5, "disagree": 0, "too_close_to_tell": 1}, "on_each_pair's_order": {"agree": 12, "disagree": 0, "too_close_to_tell": 3}, "mean_difference": 0.07, "mean_absolute_difference_as_percent_of_the_mean_size": 19.1, "mean_absolute_difference_in_changes_between_members_as_percent_of_their_mean_size": 28.4}, "RPBE against r²SCAN+rVV10": {"on_each_member's_sign": {"agree": 6, "disagree": 0}, "on_each_pair's_order": {"agree": 12, "disagree": 0, "too_close_to_tell": 3}, "mean_difference": 0.0367, "mean_absolute_difference_as_percent_of_the_mean_size": 10.0, "mean_absolute_difference_in_changes_between_members_as_percent_of_their_mean_size": 14.5}, "TASK against r²SCAN+rVV10": {"on_each_member's_sign": {"agree": 6, "disagree": 0}, "on_each_pair's_order": {"agree": 12, "disagree": 0, "too_close_to_tell": 3}, "mean_difference": -0.0783, "mean_absolute_difference_as_percent_of_the_mean_size": 22.0, "mean_absolute_difference_in_changes_between_members_as_percent_of_their_mean_size": 38.3}}}, {"quantity": "the energy polarised upwards less downwards, in J/m²", "methods_and_checks": ["Each is a shorted, periodic stack at 0 K, relaxed in r²SCAN+rVV10 in VASP from one domain, with interfaces that the learned potential PET-MAD proposed. The other methods are single points on that structure. The electrodes are strained onto the film, by amounts and in cells that can differ between members. An alloy is one ordered arrangement. A stack with an electrode of pure Fe, Co or Ni has collinear spin, and any other has no spin, even if it's magnetic. These energies have no measured values to be checked against. Faces of nearly the same energy can have very different barriers, and the search can miss a lower one. Between HfO₂, Hf₀.₅Zr₀.₅O₂ and ZrO₂ on one electrode, beyond the usual shift between those films, 30% of the barriers differed by over 0.25 eV (14% of their mean), and the worst by 2.5 eV, which can reverse the change on switching. So such a difference may come from the face that was found, and not from the film or electrode."], "members": [{"member": "1/2 F added for each outermost cation", "note": "The film is reconstructed at both faces, which can move a barrier by several tenths of an eV. It has doubts on a distorted electrode.", "r²SCAN+rVV10": -0.05, "PBEsol": -0.07, "LDA": -0.09, "RPBE": -0.06}, {"member": "1/2 H added for each outermost cation", "note": "It has doubts on a distorted electrode.", "r²SCAN+rVV10": -0.26, "PBEsol": -0.19, "LDA": -0.16, "RPBE": -0.32}, {"member": "1/2 N added for each outermost cation", "note": "The film is reconstructed at the face that the polarisation points towards, which can move a barrier by several tenths of an eV. It has doubts on a distorted electrode.", "r²SCAN+rVV10": 0.54, "PBEsol": 0.53, "LDA": 0.49, "RPBE": 0.54}, {"member": "1/2 O added and 1/2 H added for each outermost cation", "note": "It has doubts on a distorted electrode, the k-mesh, spin and a band edge that may pin a lower method.", "r²SCAN+rVV10": 0.11, "PBEsol": 0.12, "LDA": 0.14, "RPBE": 0.05}, {"member": "1/2 O removed and 1/2 F added for each outermost cation", "note": "It has doubts on a distorted electrode.", "r²SCAN+rVV10": -0.4, "PBEsol": -0.28, "LDA": -0.2, "RPBE": -0.47}, {"member": "1/2 O removed and 1/2 N added for each outermost cation", "note": "The film is reconstructed at the face that the polarisation points towards, which can move a barrier by several tenths of an eV. It has doubts on a distorted electrode, carriers that may spill into the film in r²SCAN+rVV10 and a barrier that electrons in the film probably pin.", "r²SCAN+rVV10": 0.82, "PBEsol": 0.81, "LDA": 0.79, "RPBE": 0.78}], "agreement": {"margin": 0.03, "all methods": {"on_each_member's_sign": {"agree": 6, "disagree": 0}, "on_each_pair's_order": {"agree": 15, "disagree": 0}}, "PBEsol against r²SCAN+rVV10": {"on_each_member's_sign": {"agree": 6, "disagree": 0}, "on_each_pair's_order": {"agree": 15, "disagree": 0}, "mean_difference": 0.0267, "mean_absolute_difference_as_percent_of_the_mean_size": 11.0, "mean_absolute_difference_in_changes_between_members_as_percent_of_their_mean_size": 11.1}, "LDA against r²SCAN+rVV10": {"on_each_member's_sign": {"agree": 6, "disagree": 0}, "on_each_pair's_order": {"agree": 15, "disagree": 0}, "mean_difference": 0.035, "mean_absolute_difference_as_percent_of_the_mean_size": 20.6, "mean_absolute_difference_in_changes_between_members_as_percent_of_their_mean_size": 20.0}, "RPBE against r²SCAN+rVV10": {"on_each_member's_sign": {"agree": 6, "disagree": 0}, "on_each_pair's_order": {"agree": 15, "disagree": 0}, "mean_difference": -0.04, "mean_absolute_difference_as_percent_of_the_mean_size": 11.0, "mean_absolute_difference_in_changes_between_members_as_percent_of_their_mean_size": 6.0}}}, {"quantity": "the energy of the change, with the film polarised upwards, in eV for each atom or OH added, removed or replaced, against the gases' molecules", "methods_and_checks": ["Each is a shorted, periodic stack at 0 K, relaxed in r²SCAN+rVV10 in VASP from one domain, with interfaces that the learned potential PET-MAD proposed. The other methods are single points on that structure. The electrodes are strained onto the film, by amounts and in cells that can differ between members. An alloy is one ordered arrangement. A stack with an electrode of pure Fe, Co or Ni has collinear spin, and any other has no spin, even if it's magnetic. These energies have no measured values to be checked against. Faces of nearly the same energy can have very different barriers, and the search can miss a lower one. Between HfO₂, Hf₀.₅Zr₀.₅O₂ and ZrO₂ on one electrode, beyond the usual shift between those films, 30% of the barriers differed by over 0.25 eV (14% of their mean), and the worst by 2.5 eV, which can reverse the change on switching. So such a difference may come from the face that was found, and not from the film or electrode."], "members": [{"member": "1/2 F added for each outermost cation", "note": "The film is reconstructed at both faces, which can move a barrier by several tenths of an eV. It has doubts on a distorted electrode.", "r²SCAN+rVV10": -4.38, "PBEsol": -3.94, "LDA": -4.39, "RPBE": -3.51}, {"member": "1/2 H added for each outermost cation", "note": "It has doubts on a distorted electrode.", "r²SCAN+rVV10": -1.1, "PBEsol": -1.08, "LDA": -1.28, "RPBE": -0.77}, {"member": "1/2 N added for each outermost cation", "note": "The film is reconstructed at the face that the polarisation points towards, which can move a barrier by several tenths of an eV. It has doubts on a distorted electrode.", "r²SCAN+rVV10": -3.28, "PBEsol": -3.04, "LDA": -3.49, "RPBE": -2.41}, {"member": "1/2 O added and 1/2 H added for each outermost cation", "note": "It has doubts on a distorted electrode, the k-mesh, spin and a band edge that may pin a lower method.", "r²SCAN+rVV10": -5.43, "PBEsol": -5.02, "LDA": -5.65, "RPBE": -4.29}, {"member": "1/2 O removed and 1/2 F added for each outermost cation", "note": "It has doubts on a distorted electrode.", "r²SCAN+rVV10": 0.16, "PBEsol": 0.32, "LDA": 0.39, "RPBE": 0.22}, {"member": "1/2 O removed and 1/2 N added for each outermost cation", "note": "The film is reconstructed at the face that the polarisation points towards, which can move a barrier by several tenths of an eV. It has doubts on a distorted electrode, carriers that may spill into the film in r²SCAN+rVV10 and a barrier that electrons in the film probably pin.", "r²SCAN+rVV10": 2.29, "PBEsol": 2.12, "LDA": 2.1, "RPBE": 2.36}], "agreement": {"margin": 0.05, "all methods": {"on_each_member's_sign": {"agree": 6, "disagree": 0}, "on_each_pair's_order": {"agree": 15, "disagree": 0}}, "PBEsol against r²SCAN+rVV10": {"on_each_member's_sign": {"agree": 6, "disagree": 0}, "on_each_pair's_order": {"agree": 15, "disagree": 0}, "mean_difference": 0.183, "mean_absolute_difference_as_percent_of_the_mean_size": 8.7, "mean_absolute_difference_in_changes_between_members_as_percent_of_their_mean_size": 7.9}, "LDA against r²SCAN+rVV10": {"on_each_member's_sign": {"agree": 6, "disagree": 0}, "on_each_pair's_order": {"agree": 15, "disagree": 0}, "mean_difference": -0.0967, "mean_absolute_difference_as_percent_of_the_mean_size": 6.3, "mean_absolute_difference_in_changes_between_members_as_percent_of_their_mean_size": 5.3}, "RPBE against r²SCAN+rVV10": {"on_each_member's_sign": {"agree": 6, "disagree": 0}, "on_each_pair's_order": {"agree": 15, "disagree": 0}, "mean_difference": 0.557, "mean_absolute_difference_as_percent_of_the_mean_size": 20.1, "mean_absolute_difference_in_changes_between_members_as_percent_of_their_mean_size": 15.3}}}, {"quantity": "the energy of the change, with the film polarised downwards, in eV for each atom or OH added, removed or replaced, against the gases' molecules", "methods_and_checks": ["Each is a shorted, periodic stack at 0 K, relaxed in r²SCAN+rVV10 in VASP from one domain, with interfaces that the learned potential PET-MAD proposed. The other methods are single points on that structure. The electrodes are strained onto the film, by amounts and in cells that can differ between members. An alloy is one ordered arrangement. A stack with an electrode of pure Fe, Co or Ni has collinear spin, and any other has no spin, even if it's magnetic. These energies have no measured values to be checked against. Faces of nearly the same energy can have very different barriers, and the search can miss a lower one. Between HfO₂, Hf₀.₅Zr₀.₅O₂ and ZrO₂ on one electrode, beyond the usual shift between those films, 30% of the barriers differed by over 0.25 eV (14% of their mean), and the worst by 2.5 eV, which can reverse the change on switching. So such a difference may come from the face that was found, and not from the film or electrode."], "members": [{"member": "1/2 F added for each outermost cation", "note": "The film is reconstructed at both faces, which can move a barrier by several tenths of an eV. It has doubts on a distorted electrode.", "r²SCAN+rVV10": -4.3, "PBEsol": -3.82, "LDA": -4.24, "RPBE": -3.42}, {"member": "1/2 H added for each outermost cation", "note": "It has doubts on a distorted electrode.", "r²SCAN+rVV10": -0.67, "PBEsol": -0.76, "LDA": -1.01, "RPBE": -0.24}, {"member": "1/2 N added for each outermost cation", "note": "The film is reconstructed at the face that the polarisation points towards, which can move a barrier by several tenths of an eV. It has doubts on a distorted electrode.", "r²SCAN+rVV10": -4.17, "PBEsol": -3.91, "LDA": -4.3, "RPBE": -3.3}, {"member": "1/2 O added and 1/2 H added for each outermost cation", "note": "It has doubts on a distorted electrode, the k-mesh, spin and a band edge that may pin a lower method.", "r²SCAN+rVV10": -5.62, "PBEsol": -5.22, "LDA": -5.89, "RPBE": -4.38}, {"member": "1/2 O removed and 1/2 F added for each outermost cation", "note": "It has doubts on a distorted electrode.", "r²SCAN+rVV10": 0.82, "PBEsol": 0.79, "LDA": 0.72, "RPBE": 0.99}, {"member": "1/2 O removed and 1/2 N added for each outermost cation", "note": "The film is reconstructed at the face that the polarisation points towards, which can move a barrier by several tenths of an eV. It has doubts on a distorted electrode, carriers that may spill into the film in r²SCAN+rVV10 and a barrier that electrons in the film probably pin.", "r²SCAN+rVV10": 0.94, "PBEsol": 0.78, "LDA": 0.81, "RPBE": 1.08}], "agreement": {"margin": 0.05, "all methods": {"on_each_member's_sign": {"agree": 6, "disagree": 0}, "on_each_pair's_order": {"agree": 13, "disagree": 1, "too_close_to_tell": 1}}, "PBEsol against r²SCAN+rVV10": {"on_each_member's_sign": {"agree": 6, "disagree": 0}, "on_each_pair's_order": {"agree": 13, "disagree": 1, "too_close_to_tell": 1}, "mean_difference": 0.143, "mean_absolute_difference_as_percent_of_the_mean_size": 8.6, "mean_absolute_difference_in_changes_between_members_as_percent_of_their_mean_size": 9.6}, "LDA against r²SCAN+rVV10": {"on_each_member's_sign": {"agree": 6, "disagree": 0}, "on_each_pair's_order": {"agree": 14, "disagree": 1}, "mean_difference": -0.152, "mean_absolute_difference_as_percent_of_the_mean_size": 6.2, "mean_absolute_difference_in_changes_between_members_as_percent_of_their_mean_size": 4.9}, "RPBE against r²SCAN+rVV10": {"on_each_member's_sign": {"agree": 6, "disagree": 0}, "on_each_pair's_order": {"agree": 15, "disagree": 0}, "mean_difference": 0.622, "mean_absolute_difference_as_percent_of_the_mean_size": 22.6, "mean_absolute_difference_in_changes_between_members_as_percent_of_their_mean_size": 15.6}}}]}